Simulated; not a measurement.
{"formula": "PtGa2I4Cl4", "space_group": "C2/m", "property": "relaxed structure and formation energy", "method": {"name": "r²SCAN+rVV10", "program": "our DFT code", "known_error": "On crystals of molecules or chains in our tests, it missed measured formation enthalpies by 0.07 eV per atom and volumes by 3% on average. Its competing phases and elements may have used any of our builds. Put on one zero, their energies agreed within 0.13 meV per atom in nine of ten, but about one magnetic run in fifty ended in another state."}, "notes": ["The values with spin–orbit coupling rest on a further run, with no atom moved. All the others leave it out. In our tests on six compounds, our DFT code and VASP differed by 0.01 eV per atom on average in the coupling's effect on the formation energy.", "The hull is built from a list of measured and predicted phases of these elements, in the same method. Most of those were relaxed by a learned potential and then loosely by DFT, which in a few left the potential's cell as it was.", "In our tests the cohesive energies of 22 transition metals missed by 0.4 eV per atom on average, and a compound carries its elements' errors in proportion.", "The cohesive energy is relative to free atoms, and not to free molecules.", "A label such as Cl1 counts that element's sites, in the structure's order.", "The formation energy is relative to fcc Pt, α-Ga, solid I₂ and Cl₂ molecules.", "Our list of phases has no other structure of this formula, so none was compared.", "With spin–orbit coupling a gap in r²SCAN+rVV10 is usually too narrow, so it needn't be nearer the real one than the gap without."], "caution": "Some of these results are doubtful; see the notes after them.", "values": {"formation_energy_eV_per_atom": -0.824, "energy_above_hull_meV_per_atom": 22, "cohesive_energy_eV_per_atom": 2.94, "band_gap_eV": 1.88, "gap_is_direct": false, "least_direct_gap_eV": 1.91, "density_g_per_cm3": 4.54, "volume_Å3_per_atom": 32.73, "magnetic_order": "none", "formation_energy_with_spin_orbit_eV_per_atom": -0.807, "band_gap_with_spin_orbit_eV": 1.72, "least_direct_gap_with_spin_orbit_eV": 1.77, "dimensions_of_bonding": 0, "is_polar": false, "nearest_neighbours_Å": {"Ga–Cl": 2.14, "Pt–I": 2.61}, "neighbours": {"Pt": "4 I at 2.61 Å [PtI₄ square]", "Ga": "2 Cl at 2.14 and 2.16 Å (112° apart) and 2 I at 2.61 Å [GaCl₂I₂ tetrahedron, angles 90 to 115°]", "I": "1 Pt at 2.61 Å and 1 Ga at 2.61 Å (Pt–I–Ga 90°)", "Cl1": "1 Ga at 2.16 Å", "Cl2": "1 Ga at 2.14 Å"}, "shortest_distances_of_other_pairs_Å": {"Pt–Ga": 3.7}, "lowest_mixture_of_other_formulas": [{"formula": "GaCl3", "space_group": "P2_1/c", "share_of_atoms": 0.485, "formation_energy_eV_per_atom": -1.366, "structure_is_by_analogy": true}, {"formula": "Pt7I15", "space_group": "Im-3m", "share_of_atoms": 0.273, "formation_energy_eV_per_atom": -0.19, "structure_is_from": "our own calculations"}, {"formula": "GaI3", "space_group": "P2_1/c", "share_of_atoms": 0.237, "formation_energy_eV_per_atom": -0.543, "structure_is_from": "the Materials Project"}, {"formula": "Pt3Ga", "space_group": "P4/mbm", "share_of_atoms": 0.005, "formation_energy_eV_per_atom": -0.482, "structure_is_from": "the Materials Project"}], "energy_above_that_mixture_meV_per_atom": 22}, "structure": {"cell": {"a": 12.97, "b": 7.784, "c": 7.134, "beta": 91.24}, "sites": [["Pt", "2a", 0, 0, 0], ["Ga", "4i", 0.2142, 0, 0.3507], ["I", "8j", 0.1135, 0.2362, 0.1623], ["Cl", "4i", 0.1723, 0, 0.6419], ["Cl", "4i", 0.378, 0, 0.3174]], "relaxed_in": "r²SCAN+rVV10", "before_relaxation": {"source": "a calculated one from the Open Quantum Materials Database", "space_group": "C2/m", "cell": {"a": 13.22, "b": 8.827, "c": 7.553, "beta": 94.06}, "sites": [["Pt", "2a", 0, 0, 0], ["Ga", "4i", 0.2207, 0, 0.3406], ["I", "8j", 0.1142, 0.2093, 0.1591], ["Cl", "4i", 0.1916, 0, 0.6198], ["Cl", "4i", 0.3799, 0, 0.2945]]}}, "notes_on_the_results": {"notes": ["DFT reaches this structure both by itself and after a learned potential has taken the relaxation's first steps. No distortion of lower symmetry was looked for, except any that an order of spins or orbitals brings, so the crystal may be unstable against one.", "Through its 4 I, Pt shares edges with 2 Ga. Through its 2 I and 2 Cl, Ga shares an edge with 1 Pt.", "The strongest bonds, judged by their lengths, form separate PtGa₂I₄Cl₄ groups, and the shortest contact between those is Pt–Cl at 3.43 Å.", "The GaCl₃ in the mixture lies 5 meV per atom below a measured form, which is in space group C2/m (COD 8103997).", "No moments survive from a start with parallel spins.", "The band gap is indirect, from the zone-boundary point k = (1, 0, 0) to a point near k = (0.01, 0.55, −0.02). The least direct gap lies at the zone-boundary point k = (0.5, 0.5, 0). Here k is in the reciprocal axes of the conventional cell.", "In our tests on crystals of molecules, so narrow a gap in r²SCAN+rVV10 was typically 25 to 40% narrower than HSE06's."]}, "run_times": {"relaxation_and_ground_state": ["The learned potential PET-MAD, first guess at the structure, which DFT may not use (11 atoms): 13 s on 4 vCPUs (AMD EPYC).", "Our DFT code, r²SCAN+rVV10 single point, 3 runs (11 atoms): from 15 s to 16 s (both of those: 24 k-points, spin-polarised) on 4 vCPUs (Intel Xeon), summing to 46 s.", "Our DFT code, r²SCAN+rVV10 relaxation, 3 runs (11 atoms): from 11 s (24 k-points, 8 steps) to 14 s (18 k-points, 6 steps) on 16 vCPUs (Intel Xeon), summing to 38 s.", "Our DFT code, r²SCAN+rVV10 relaxation (11 atoms, 18 k-points, 5 steps): 21 s on 4 vCPUs (Intel Xeon).", "Our DFT code, r²SCAN+rVV10 single point with band energies, 2 runs (11 atoms, 30 k-points, bands at 67 k-points): 9 to 11 s each on 16 vCPUs (Intel Xeon).", "Our DFT code, r²SCAN+rVV10+SOC single point with band energies, 2 runs (11 atoms, 18 k-points): 14 s (bands at 10 k-points) and 37 s (with a search for the band edges over many further k-points) on 16 vCPUs (Intel Xeon).", "Together these used 34 vCPU-minutes."]}}